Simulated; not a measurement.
{"step": "Si2H6* → 2 SiH3*", "covered_by": "Si*, 12 in the cell, or 10.7 a nm²", "face": "Mo(110)", "about": "Part of a network of reactions for the thermal atomic layer deposition of Mo on itself. The slab was cut from the crystal at rev-vdW-DF2's lattice (a = 3.149 Å), and is 6.7 Å thick, with its lowest 50% of atoms held. In rev-vdW-DF2's tests of this slab with Cl, CO and an adatom, a finer k-mesh than the energies' moved an energy of adsorption by up to 0.03 eV (1.5%), a wider cell (where the site was the same) by 0.02 eV (0.8%), and more held layers by 0.02 eV (0.9%), where the percentages are of those energies' mean size. ", "method": "Plane-wave PAW DFT in our DFT code. rev-vdW-DF2 made the structures and vibrations, from starts that learned potentials proposed, and r²SCAN+rVV10, optB88-vdW and RPBE are single points on those structures. optB88-vdW is close kin to rev-vdW-DF2, so their agreement shows little. RPBE has no dispersion, so it binds large fragments too weakly, to the slab and to each other. A star marks what is adsorbed. Energies are electronic, with no zero-point energy unless they say so. PET-MAD ran with D3 dispersion. The slab is Mo64, with its lowest 32 atoms held, in a cell of 1.12 nm² by 27.5 Å, with a dipole correction. Its k-mesh is 2×2 shifted for structures and 3×3 for energies, which are extrapolated from a Gaussian smearing of 0.2 eV. Each energy had a search for lower electronic states. rev-vdW-DF2's also tested for a magnet, and the other methods have spin only where it found one. In a bond or a structure the slab's atoms are marked (s) and the layer's (l), and z is from the slab's highest atom under the layer alone. Atoms count as bonded within 1.22 times the sum of their covalent radii plus 0.1 Å, and hollows of different stacking aren't told apart. Wavenumbers are with the slab held still, so by the reduced mass the stretch of a bond to one of its atoms is too low, by up to about half where that atom is much the lighter. The layer is held still too, so the stretch of a heavy atom's bond to one of its light atoms can be several times too low. The layer serves as the surface. Its atoms stay near their places in the lowest arrangement found in which all touch the slab, and none of the slab's moves by over about 1.8 Å. Each energy is taken against that layer alone. Whatever the equation names is added to the whole layer. Whether such a layer would form, or last at a process's temperature, isn't tested here. Each reactant and product is at its lowest found, in a cell of its own with the whole layer. But Si2H6* was sought by landing the free molecule, so a lower form may lie behind a barrier. A path may pass through such a form, and the values still count from the given one.", "the_layer_alone_in_rev-vdW-DF2": {"copies_by_their_bonds": {"Si to 4 Mo": 8, "Si to 3 Mo": 4}, "contacts_of_bonding_length_between_copies": {"Si–Si": 12}}, "search": "The learned potential PET-MAD began 18 scans and 40 guesses with the bonds half made, and refined the lowest. DFT tried 2 of its lowest paths, and a lower one may exist. Moves between sites are taken to be faster than the step.", "known_errors": ["Against 15 barriers of small molecules on Ru, Rh, Ir and NiAl, derived from measurements (three are those of functionals that match molecular beams, one of them RPBE), the mean absolute error was 0.41 eV (46% of the mean size) in rev-vdW-DF2, 0.50 (55%) in r²SCAN+rVV10, 0.35 (39%) in optB88-vdW and 0.16 (18%) in RPBE. On average rev-vdW-DF2 put the 7 from the gas 0.56 eV (77%) too low, the 5 splittings on the surface 0.29 eV (31%) too low and the 3 recombinations 0.28 eV (22%) too high. In rev-vdW-DF2, 29 differences between them of over 0.2 eV (0.87 on average) were 58% off, and 86% had the right sign. So rev-vdW-DF2 missed our pass mark (0.2 eV and 25%, with differences under 50% off and 85% right in sign). RPBE met it. Trends between faces are barely tested. No measured case had a halogen, a precursor or a large ligand, or was on Mo or a silicide.", "That check is of clean faces. Among spectators only two values were checked, water's binding among O on Ru and CO's barrier to burning among O on Rh (with 0.44 of a layer, against the measured 0.5), and the mean absolute error was 0.18 eV (20% of the mean size) in rev-vdW-DF2, 0.33 (37%) in r²SCAN+rVV10, 0.18 (21%) in optB88-vdW and 0.27 (30%) in RPBE. These are too few for a pass.", "A lower arrangement may exist. A fragment that is no step's reactant has seldom had such a start.", "Of 161 random states and tops on covered faces, a search twice as long from another seed found one lower by over 0.1 eV for 29 (18%), by 1.12 eV at most, and only a higher one for 25. It found one for 1 of the 2 that had none.", "In 14 random cases with no spin in the narrower cells, VASP's r²SCAN+rVV10 gave the saddles' heights over their two ends within 0.008 eV of this program's on average (1.0% of their mean size), and 0.04 eV at worst."], "outcome": "The top is a saddle that was converged on DFT's forces, with a negative curvature along its mode. DFT relaxations from its two sides gave the structures before and after it. Those could stop at 0.05 eV/Å, so either may be a shelf and no true minimum.", "top_above_the_reactants_eV": {"covered": {"rev-vdW-DF2": 0.69, "r²SCAN+rVV10": 0.65, "optB88-vdW": 0.78, "RPBE": 0.86, "range": "0.21 eV, 28% of their mean size (0.13 eV without RPBE)"}}, "top_above_the_free_molecule_eV": {"covered": {"rev-vdW-DF2": 0.29, "r²SCAN+rVV10": 0.25, "optB88-vdW": 0.31, "RPBE": 1.09, "range": "0.84 eV, 173% of their mean size (0.06 eV without RPBE)", "signs": "agree"}}, "top_above_the_products_eV": {"covered": {"rev-vdW-DF2": 1.97, "r²SCAN+rVV10": 2.18, "optB88-vdW": 1.99, "RPBE": 2.08, "range": "0.21 eV, 10% of their mean size (0.21 eV without RPBE)"}}, "reaction_energy_eV": {"covered": {"rev-vdW-DF2": -1.29, "r²SCAN+rVV10": -1.53, "optB88-vdW": -1.21, "RPBE": -1.21, "range": "0.32 eV, 24% of their mean size (0.32 eV without RPBE)", "signs": "agree"}}, "rates": {"about": "By transition-state theory, at kT/h over the highest in free energy of the top and the two sides, with no tunnelling, diffusion or count of equivalent paths. Where two fragments meet, a constant is per site, and is to be multiplied by both coverages. The adsorbate's atoms vibrate harmonically on a rigid slab, with imaginary modes and those under 50 cm⁻¹ raised to that, which understates the entropy of what is loosely bound. They leave out the layer's own vibrations and the entropy of its arrangements.", "°C": [200, 300, 400], "forward": {"rev-vdW-DF2_zero_point_change_to_the_top_eV": -0.02, "rev-vdW-DF2_prefactor_over_the_top_at_300_°C_per_s": "4.2e+11", "log10_rate_constant_per_s": {"rev-vdW-DF2": [4.6, 5.8, 6.7], "r²SCAN+rVV10": [4.9, 6.1, 6.9], "optB88-vdW": [3.5, 5.0, 5.9], "RPBE": [2.7, 4.3, 5.4], "range": [2.2, 1.8, 1.5], "range_without_RPBE": [1.4, 1.1, 1.0]}}, "backward": {"rev-vdW-DF2_zero_point_change_to_the_top_eV": -0.03, "rev-vdW-DF2_prefactor_over_the_top_at_300_°C_per_s": "1.8e+12", "log10_rate_constant_per_s": {"rev-vdW-DF2": [-8.5, -4.9, -2.3], "r²SCAN+rVV10": [-10.7, -6.7, -3.8], "optB88-vdW": [-8.7, -5.0, -2.4], "RPBE": [-9.6, -5.8, -3.1], "range": [2.2, 1.8, 1.5], "range_without_RPBE": [2.2, 1.8, 1.5]}}, "from_the_gas": {"about": "Of an ideal gas that is trapped at every collision, and then either leaves or takes this step, on 15 sites a nm².", "collisions_per_site_and_s_at_10_Pa": [10000.0, 9300.0, 8600.0], "log10_chance_per_collision": {"rev-vdW-DF2": [-6.9, -6.2, -5.6], "r²SCAN+rVV10": [-6.4, -5.8, -5.4], "optB88-vdW": [-7.1, -6.4, -5.8], "RPBE": [-15.3, -13.2, -11.6], "range": [8.9, 7.4, 6.2], "range_without_RPBE": [0.7, 0.6, 0.4]}}}, "in_rev-vdW-DF2": {"apart": {"Si2H6*": "no bond to the slab", "SiH3*": "Si to 1 Si"}, "along_the_path": {"before": {"eV_against_the_top_on_the_structures_mesh": -0.62, "parting_Si1–Si5_Å": 2.35, "bonded": "no bond to the slab"}, "top": {"eV_against_the_top_on_the_structures_mesh": 0.0, "parting_Si1–Si5_Å": 2.52, "bonded": "Si to 1 Si (×2)"}, "after": {"eV_against_the_top_on_the_structures_mesh": -1.79, "parting_Si1–Si5_Å": 3.74, "bonded": "Si to 1 Si (×2)"}}, "at_the_top": {"bonds_to_the_slab_Å": {"Si1–Si(l)": [2.69], "Si5–Si(l)": [2.92]}, "own_bonds_Å": {"Si1–H2": 1.51, "Si1–H3": 1.49, "Si1–H4": 1.51, "Si1–Si5": 2.52, "Si5–H6": 1.51, "Si5–H7": 1.49, "Si5–H8": 1.5}, "bader_charge_e": 0.03, "bader_charges_e": {"Si1": 1.89, "H2": -0.62, "H3": -0.64, "H4": -0.63, "Si5": 1.92, "H6": -0.62, "H7": -0.64, "H8": -0.64}, "work_function_eV": {"the_layer_alone": 5.19, "with_it": 5.12}, "wavenumbers_cm-1": "223i 39 62 83 124 226 241 325 389 433 483 507 777 827 866 884 914 946 2037 2056 2062 2100 2152 2161", "structure_Å": "Si1 0.00 0.00 4.36; H2 -0.25 1.02 5.44; H3 0.17 -1.35 4.97; H4 -1.30 -0.02 3.60; Si5 2.41 0.74 4.43; H6 2.27 -0.13 5.66; H7 2.76 2.09 4.98; H8 3.48 0.08 3.63; Si(l) 0.74 -0.40 1.81; Si(l) 2.42 2.15 1.87"}}, "notes": ["Si2H6* is taken as it lands from the gas, with no full bond from its Si to the slab. A form with one may be much lower, and may be the one in which it lands on another face.", "In RPBE the reactant lies above the free molecule at this structure, so barriers and rates from that state mean little there."], "run_times": ["a search for a fragment's layers with the learned potential PET-MAD (89 atoms): 1,412 s on 16 vCPUs (AMD EPYC).", "anneals by molecular dynamics, and relaxations with a learned potential, and not DFT (76 atoms): 113 s on one shared H100.", "relaxations with a learned potential, and not DFT (76 atoms): 1 s on one shared H100.", "rev-vdW-DF2 relaxation of a slab in our DFT code, 4 runs (76 atoms): 47 to 66 s each on 16 vCPUs (AMD EPYC).", "rev-vdW-DF2 single point on a slab in our DFT code, with a search for lower electronic states, 4 runs (76 to 84 atoms): 39 to 383 s each on 16 vCPUs (AMD EPYC).", "a search for a fragment's poses with the learned potential PET-MAD (84 atoms): 212 s on 16 vCPUs (AMD EPYC).", "a search for a step's saddles with the learned potential PET-MAD (84 atoms): 1,461 s on 16 vCPUs (Intel Xeon).", "rev-vdW-DF2 search for a saddle and its ends in our DFT code, with the learned potential PET-MAD choosing the steps (84 atoms): 925 s on 16 vCPUs (AMD EPYC).", "r²SCAN+rVV10 single point on a slab in our DFT code, with a search for lower electronic states, 2 runs (76 to 84 atoms): 149 to 256 s each on 16 vCPUs (AMD EPYC).", "optB88-vdW single point on a slab in our DFT code, with a search for lower electronic states, 2 runs (76 to 84 atoms): 47 to 74 s each on 16 vCPUs (AMD EPYC).", "RPBE single point on a slab in our DFT code, with a search for lower electronic states, 2 runs (76 to 84 atoms): 33 to 55 s each on 16 vCPUs (AMD EPYC, Intel Xeon).", "rev-vdW-DF2 force constants of an adsorbate by finite differences in our DFT code, 2 runs (84 atoms): 293 to 1,203 s each on 16 vCPUs (AMD EPYC, Intel Xeon)."]}